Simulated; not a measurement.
{"formula": "Fe3Sn", "space_group": "Pm-3m", "property": "optical response and colour of a metal", "method": {"name": "r²SCAN", "program": "dft", "known_error": "In our tests on 21 metals, its reflectance near 633 nm missed the measured one by 4 percentage points in the median, but by 19 to 28 in copper, TiN and AuAl₂, and in an earlier test by 38 in VN."}, "notes": ["The spectrum is that of independent particles, without local fields or spin–orbit coupling. The free electrons' damping isn't calculated, but taken as 0.1 eV. The transitions between bands are smeared by 0.1 eV, and their lifetimes, which would smooth peaks and dips, are left out.", "A reflectance is a flat surface's at normal incidence, and the colour is that of its mirror reflection in daylight. They and ε are means over polarisations. The film is free-standing and has that mean ε, and the sunlight is AM1.5G. The sphere is far smaller than the wavelength, and a value for a range is a mean over photon energy.", "These are the figures of the magnetic order that is given, and can change much with that order. The plasma energy and colour can be far off if the moments are false.", "The lowest plasmon is taken as the first energy at which ε₁ rises through zero with an ε₂ under 2, or under 5 if that zero is sharp. The strongest peak of energy loss can lie far higher. Over 8 eV ε₁ often grazes zero, so the plasmon can be many eV wide, and another zero could have counted. Its energy hasn't been tested against measurement.", "The remaining notes are on the crystal's structure and ground state.", "A real form can lie above another if it is made at high pressure or temperature. DFT can also misrank two forms, as r²SCAN puts rutile above anatase, and hcp Co above bcc.", "r²SCAN puts the magnetic metals Cr, Fe and Co too low in energy beside many of their compounds, so one that has been made can seem unstable, most of all where that element is among its competing phases. r²SCAN puts grey tin, the reference for Sn, about 0.1 eV per atom too far below white tin, the metal (against the real difference in Mehl et al., arXiv:2010.07168). So a metal's formation energy can be about 0.1 eV too high for each Sn atom, as our fit to measured intermetallics also finds, with a wide scatter. That changes its energy above the hull only where elemental Sn is a competing phase.", "r²SCAN can give a metal moments that are too large, or that the real one lacks, and can choose the wrong order."], "values": {"unscreened_plasma_energy_of_free_electrons_eV": 5.79, "lowest_plasmon_eV": 16.72, "interband_onset_eV": null, "reflectance_percent": {"450 nm": 48, "550 nm": 63, "633 nm": 66, "650 nm": 66}, "permittivity_at_633_nm": {"ε1": -11, "ε2": 19}, "interband_ε2": {"0.5 eV": 36, "0.75 eV": 40, "1 eV": 27, "1.25 eV": 20, "1.5 eV": 26, "2 eV": 18, "3 eV": 9.7, "5 eV": 6.4}, "plasmonic_quality_−ε1/ε2_at_633_nm": 0.57, "colour_CIELAB": {"L*": 83, "a*": 0, "b*": 13, "C*": 13}, "sunlight_absorbed_by_an_opaque_piece_percent": 36, "daylight_through_a_10_nm_film_percent": 30, "absorption_of_a_small_sphere_in_water_um2_per_um3": {"400 to 700 nm": 21, "700 to 1350 nm": 5.0}, "mean_interband_ε2_from_800_to_2500_nm": 29}, "structure": {"cell": {"a": 3.825}, "sites": [["Fe", "3c", 0, 0.5, 0.5], ["Sn", "1a", 0, 0, 0]], "relaxed_in": "r²SCAN", "starting_structure": "a calculated one from the Alexandria database"}, "ground_state": {"method": "r²SCAN", "program": "dft", "energy_above_hull_meV_per_atom": 92, "magnetic_order": "ferromagnetic"}, "notes_on_the_results": {"notes": ["The mean ε₁ first rises through zero at 3.57 eV, but with an ε₂ of 7.3 that is too damped to count as a plasmon. The lowest zero that is sharp, or has little loss, is the plasmon at 16.72 eV.", "Up to 8 eV, the mean ε₂ of the transitions between bands has local peaks of 28 at 1.6 eV, 9.9 at 4.1 eV and 8.5 at 5.8 eV. It is already over 1 at 0.3 eV, the lowest energy that is looked at, so no onset is given. A clear window, in which it stays under 1 just above the plasmon, is looked for only where the plasmon lies under 5 eV.", "Between 0.5 and 5 eV, a small sphere of it in water absorbs with its most prominent peak at 3.48 eV, where its cross-section for each volume is 43 μm² per μm³ and ε is −0.57 + 7.5i. By 5 eV that cross-section has risen further, to 58. The sphere's plasmon needs ε₁ near −3.5 and a small ε₂.", "The remaining notes are on the crystal's structure and ground state.", "Another structure of this formula, a measured one (COD 1538363) in space group P6_3/mmc, lies 28 meV per atom below the crystal."]}, "run_times": {"this_property": ["r²SCAN single point with independent-particle optics (4 atoms, 3,456 k-points, 71 bands, k·p interpolation between the k-points, spin-polarised): 45 s on 4 vCPUs (AMD EPYC)."]}}